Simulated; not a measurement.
{"formula": "Sr3Lu4O9", "space_group": "R32", "property": "Seebeck coefficient against doping and temperature", "of": {"carriers": "holes"}, "method": {"name": "Boltzmann equation at a constant relaxation time, on HSE06's bands with spin–orbit coupling, as our own script fitted them to its levels and r²SCAN's", "program": "The DFT code and BoltzTraP2 26.3.1", "known_error": "In our only tests with gaps over 1 eV in r²SCAN, on three oxides and TiCoSb, whose gaps reach 2.2 eV, it fell short of all 14 measured coefficients, typically by a third."}, "notes": ["BoltzTraP2 interpolated the bands from 92 k-points that symmetry leaves distinct, and misses further points near the edges by about 2 meV.", "Each mass is that of one parabolic band with as many holes and the same conductivity or Seebeck coefficient.", "The values without an axis are for grains of all orientations side by side.", "While one sign of carrier conducts, the coefficient depends on how the relaxation time changes with energy, and not on its length. The second set of values has scattering in proportion to the density of states, which in doped crystals missed measurements by more, nearly always falling short, and sometimes had the wrong sign.", "Doping only moves the Fermi level in the static crystal's bands, which is crude at 10²¹ per cm³. Phonon drag and polarons are left out, and whether the crystal can be so doped or so heated isn't calculated.", "The remaining notes are on the crystal's structure and ground state.", "The gap in r²SCAN is typically 20 to 30% too narrow, by our tests."], "caution": "Some of these results are doubtful; see the notes after them.", "structure": {"cell": {"a": 5.865, "c": 24.673}, "sites": [["Sr", "3a", 0, 0, 0], ["Sr", "6c", 0, 0, 0.4133], ["Lu", "6c", 0, 0, 0.1558], ["Lu", "6c", 0, 0, 0.2816], ["O", "9d", 0.5832, 0, 0], ["O", "18f", 0.0135, 0.4187, 0.4435]], "relaxed_in": "r²SCAN", "starting_structure": "a calculated one from the Open Quantum Materials Database"}, "values": {"net_doping_per_cm3": [1e+18, 1e+19, 1e+20, 1e+21], "seebeck_coefficient_microvolt_per_K": {"300 K": [633, 436, 253, 106], "600 K": [751, 553, 356, 168], "900 K": [804, 606, 408, 213]}, "seebeck_coefficient_with_scattering_by_density_of_states_microvolt_per_K": {"300 K": [513, 316, 128, -5], "600 K": [650, 452, 255, 73], "900 K": [720, 522, 324, 132]}, "seebeck_coefficient_by_axis_microvolt_per_K": {"a": {"300 K": [676, 480, 296, 132], "600 K": [775, 577, 380, 186], "900 K": [819, 621, 422, 226]}, "c": {"300 K": [615, 418, 234, 89], "600 K": [736, 537, 341, 154], "900 K": [792, 594, 396, 203]}}, "conductivity_over_relaxation_time_1e18_per_ohm_m_s": {"300 K": [0.013, 0.13, 1.2, 7.6], "600 K": [0.0056, 0.056, 0.55, 4.4], "900 K": [0.0034, 0.034, 0.33, 2.9]}, "conductivity_over_relaxation_time_by_axis_1e18_per_ohm_m_s": {"a": {"300 K": [0.0059, 0.059, 0.56, 4.6], "600 K": [0.0033, 0.033, 0.32, 2.8], "900 K": [0.0022, 0.021, 0.21, 1.9]}, "c": {"300 K": [0.028, 0.28, 2.5, 13], "600 K": [0.01, 0.1, 0.99, 7.6], "900 K": [0.0058, 0.058, 0.57, 4.9]}}, "fermi_level_below_the_valence_band_top_eV": {"300 K": [-0.12, -0.06, 0.0, 0.08], "600 K": [-0.34, -0.22, -0.1, 0.03], "900 K": [-0.58, -0.4, -0.22, -0.04]}, "conductivity_mass_in_electron_masses": {"300 K": [2.1, 2.1, 2.4, 3.7], "600 K": [5.0, 5.0, 5.2, 6.4], "900 K": [8.4, 8.4, 8.5, 9.6]}, "seebeck_mass_in_electron_masses": {"300 K": [2.9, 3.0, 3.2, 3.9], "600 K": [3.7, 3.7, 3.7, 3.6], "900 K": [3.7, 3.7, 3.7, 3.6]}, "highest_power_factor_over_relaxation_time_1e10_W_per_m_K2_s": {"300 K": 10, "600 K": 13, "900 K": 13}, "doping_at_that_power_factor_per_cm3": {"300 K": 4e+20, "600 K": 7e+20, "900 K": 1e+21}, "seebeck_coefficient_at_that_power_factor_microvolt_per_K": {"300 K": 156, "600 K": 192, "900 K": 213}, "gap_of_these_bands_eV": 4.67}, "ground_state": {"method": "r²SCAN", "program": "dft", "energy_above_hull_meV_per_atom": 68, "magnetic_order": "none"}, "notes_on_the_results": {"notes": ["The bands are r²SCAN's, corrected by a fit to HSE06's own levels at 47 k-points. Near the edges the fit misses a point that is left out of it by about 17 meV, on average.", "The bands have a gap of 4.67 eV, against a gap of 3.34 eV in r²SCAN with spin–orbit coupling.", "Within 0.3 eV of their top, the valence bands have maxima at Γ (one valley), at the zone-boundary point k = (0, 0.5, 1) (3 valleys, in one spin–orbit branch, 0.16 eV lower), at the zone-boundary point k = (0, 0.5, 1) (3 valleys, in one spin–orbit branch, 0.21 eV lower), at a point near k = (0, 0, 0.33) (2 valleys, in one spin–orbit branch, 0.22 eV lower) and further off at other points. Here k is in the reciprocal axes of the conventional cell. Near the valence band's top the fit misses one of HSE06's own levels by 72 meV, so a valley there may be only the fit's, and the holes' masses and coefficients may be well off. Valleys with a barrier of under 15 meV between them count as one. Where the coupling parts the spins, a valley that is named for a point may lie beside it.", "The highest power factor is sought among the dopings of 10¹⁷ to 10²¹ per cm³ that give the coefficient the carriers' own sign, and leave the Fermi level within 0.5 eV of the gap. At 900 K it is still rising at one of those limits.", "The remaining notes are on the crystal's structure and ground state.", "Another structure of this formula, one built by analogy with a form of Ba₃Lu₄O₉, in space group R3, lies 15 meV per atom below the crystal."]}, "run_times": {"this_property": ["r²SCAN+SOC single point with band energies, 6 runs (16 atoms, 49 k-points): from 17 s (bands at 5 k-points) to 44 s (bands at 44 k-points) on 16 vCPUs (AMD EPYC), summing to 2.6 min.", "Gaussian-process model of a hybrid's correction to the bands, 4 runs: 1 to 2 s each on 4 vCPUs (AMD EPYC), summing to 6 s.", "HSE06+SOC single point with band energies, 6 runs (16 atoms, 25 k-points, light settings): from 2.2 min (bands at 6 k-points) to 3.8 min (bands at 9 k-points) on 32 vCPUs (AMD EPYC), summing to 17 min.", "BoltzTraP2, band interpolation and Boltzmann transport (16 atoms, 42 bands, 92 irreducible k-points): 8 s on 4 vCPUs (AMD EPYC).", "BoltzTraP2, band interpolation and search for valleys (16 atoms, 42 bands, 92 irreducible k-points): 2 s on 4 vCPUs (AMD EPYC).", "Together these used 10 vCPU-hours."]}}